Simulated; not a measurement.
{"formula": "Zr3CoGa5", "space_group": "P-62m", "property": "electric field gradients and quadrupole couplings", "method": {"name": "r²SCAN", "program": "dft", "known_error": "In our tests on 74 crystals, 83 quadrupole couplings of various elements lay typically 10% from the measured ones, and within 25% four times in five, though small ones can be far off."}, "notes": ["The gradients are for atoms at rest. Vzz is the tensor's principal value of largest size. A coupling is the size of eQVzz/h, for the isotope's tabulated quadrupole moment Q (Stone, IAEA, INDC(NDS)-0833, 2021). A site's number counts its element's sites in the structure's order."], "caution": "Some of these results are doubtful; see the notes after them.", "structure": {"cell": {"a": 6.604, "c": 3.961}, "sites": [["Zr", "3f", 0.3964, 0, 0], ["Co", "1a", 0, 0, 0], ["Ga", "2d", "1/3", "2/3", 0.5], ["Ga", "3g", 0.76, 0, 0.5]], "relaxed_in": "r²SCAN", "starting_structure": "a guess, made by putting other elements into another crystal's structure, and relaxing or resizing it with learned potentials"}, "values": {"sites": {"Zr": {"Vzz_1e21_V_per_m2": -3.64, "asymmetry": 0.27, "isotope": "91Zr", "quadrupole_coupling_size_MHz": 15.5, "highest_NQR_line_MHz": 4.58}, "Co": {"Vzz_1e21_V_per_m2": 1.49, "asymmetry": 0.0, "isotope": "59Co", "quadrupole_coupling_size_MHz": 15.1, "highest_NQR_line_MHz": 3.23}, "Ga1": {"Vzz_1e21_V_per_m2": -6.21, "asymmetry": 0.0, "Vzz_axis": "along c", "isotope": "69Ga", "quadrupole_coupling_size_MHz": 25.7, "highest_NQR_line_MHz": 12.8}, "Ga2": {"Vzz_1e21_V_per_m2": -5.65, "asymmetry": 0.31, "Vzz_axis": "along c", "isotope": "69Ga", "quadrupole_coupling_size_MHz": 23.4, "highest_NQR_line_MHz": 11.9}}}, "ground_state": {"method": "r²SCAN", "program": "dft", "energy_above_hull_meV_per_atom": 0, "magnetic_order": "none"}, "notes_on_the_results": {"notes": ["By Löwdin's projections, Ga1's p orbital along the axis of Vzz holds 0.95 electrons, and the two across it 0.78 each on average; Ga2's p orbital along the axis of Vzz holds 0.93 electrons, and the two across it 0.74 each on average. These counts move charge from anions to cations, so they compare only between sites with like neighbours, and to about 0.03 electron. In our tests an imbalance of under 0.2 electron followed the gradient poorly.", "At Zr and Co, a coarser mesh of k-points may change the gradient by up to a quarter, or by 0.04 × 10²¹ V/m² where it is small."]}, "run_times": {"this_property": ["r²SCAN single point with electric field gradients (9 atoms, 3,087 k-points): 25 s on 16 vCPUs (AMD EPYC).", "r²SCAN single point with electric field gradients (9 atoms, 1,600 k-points): 50 s on 4 vCPUs (AMD EPYC).", "r²SCAN single point (9 atoms, 832 k-points): 31 s on 4 vCPUs (AMD EPYC).", "Together these used 12 vCPU-minutes."]}}